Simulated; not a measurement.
{"material": "amorphous SiO₂/largely crystalline HfO₂ with an oxide layer of 75% Ge and 25% Nb", "family": "dipole layers between amorphous silica and largely crystalline hafnia", "design": {"dopant": "Nb", "codopant": "Ge", "share": 75}, "added_cations_1e14_per_cm2": {"Ge": 5.44, "Nb": 1.81}, "method": "Learned potentials made this structure. NEP89 quenched the two films, and PET-MAD relaxed them, and then, with every mass set to 25 u, melted the middle of the stack at 5000 K, held it at 3200 K for 4.5 ps, cooled it to 1400 K in 9 ps and then to 100 K, and relaxed it. r²SCAN at 500 eV (PAW, Γ point, dipole correction) then relaxed it for up to 12 steps, towards 0.12 eV/Å. Atoms tagged 0 stayed where the potentials put them, and those tagged 2 moved as one body. The undoped stacks' and crystalline oxides' values were calculated beforehand in the DFT code, with the same PAW files. A threshold shift is the vacuum step of a blank, which is the same stack with a layer of HfO₂, less this stack's.", "check_against_measurements": "This method missed its check: for six elements, differences between mean shifts were 0.32 V off, where 0.25 was allowed and predicting no change gives 0.44. That supports a large change's direction, and not its size. The other quantities are unchecked. No measured shift was compared for Ge. No measured shift was compared for Nb.", "limits": "There is no silicon channel, gate metal or fixed charge, and the layer was put at the interface by hand. The potentials have no explicit long-range electrostatics. PET-MAD's energies favour large dipoles more than r²SCAN's do, so it probably exaggerates differences between layers. The slab's free faces can set its gap. The melt's height is fixed by an assumed volume for each oxide, which the added thickness mostly repeats.", "note": "This is one small glass. Its step scatters from glass to glass by 0.6 to 1.2 V, depending on the layer, so only the mean of many is a prediction. A state's shares are as the DFT code divides it among the atoms, and another division would give other shares.", "zero_of_the_shifts": "The blank only adds HfO₂ to HfO₂, which should shift nothing, yet its vacuum step lies 0.26 ± 0.05 V from that of the stack with no layer, for an unknown cause. So the zero of these shifts is unsure by about that much, and those from the blank were mostly more negative than the measured ones. This layer's mean shift is negative from the blank and positive from the stack with no layer, so the calculation doesn't show which way it moves a threshold.", "threshold_shift_of_all_cells_V": {"mean": -0.084, "standard_error": 0.078, "cells": 128, "mean_from_the_stack_with_no_layer": 0.18}, "r2SCAN": {"vacuum_step_hafnia_less_silica_eV": -1.242, "slab_gap_eV": 3.174, "highest_filled_state_shares": {"O": 0.95, "Si": 0.0, "Hf": 0.05, "Ge": 0.0, "Nb": 0.0}, "lowest_empty_state_shares": {"O": 0.3, "Si": 0.0, "Hf": 0.01, "Ge": 0.01, "Nb": 0.67}, "threshold_shift_V": -0.219, "largest_force_left_eV_per_angstrom": 0.051, "dopants": {"Ge": {"effective_coordination_number": 3.97, "oxygen_bond_angstrom": 1.748, "share_of_its_oxygens_on_Si": 0.35, "share_of_its_oxygens_on_Hf": 0.35}, "Nb": {"effective_coordination_number": 4.6, "oxygen_bond_angstrom": 1.914, "share_of_its_oxygens_on_Si": 0.2, "share_of_its_oxygens_on_Hf": 0.5}}, "Si_O_Si_bridges": 43, "oxygens_on_one_Si": 10, "O_O_bonds": 0}, "structure_from_the_learned_potentials": {"cell_angstrom": [10.5, 10.5, 29.0], "elements": "O Si O O O O O O O O O O O Si Si Si O O Si Si O O O O Si Si O Si Si O Si O Si O O O O Si O Si Si O O O Si O O O O O Si O O O O O O O Si O Si O Si O O Si Si Si Si O O O Hf O O Hf Hf O O O O O O O O O O O O Hf O O O Hf O Hf O O O O O O Hf O Hf O O Hf Hf Hf O O Hf O O O Hf Hf O O O O Hf O Hf Hf O Hf O Hf O Hf O O Hf Hf O O O Hf O O O Hf O Ge O O O Nb Ge O O O Nb O O Ge O O O O O O O O Ge Ge Ge", "tags": "0110011100010000110011011111000110010011100000101001011000011110001100111112112222211121222111121121222111221121222211221121212211222112221112121111111111111111111111111", "positions_angstrom": [[9.02, 7.674, 5.895], [9.149, 8.961, 11.672], [3.209, 7.502, 10.657], [6.569, 7.898, 8.505], [5.704, 0.952, 7.546], [5.561, 6.545, 17.923], [6.852, 6.271, 12.736], [2.594, 1.603, 9.694], [7.184, 9.766, 5.957], [5.627, 4.313, 5.329], [6.888, 3.154, 7.214], [4.61, 4.191, 18.054], [9.786, 10.264, 5.854], [10.114, 6.482, 6.233], [3.222, 9.884, 6.175], [6.782, 3.162, 5.585], [9.869, 7.816, 12.557], [9.824, 2.551, 11.686], [4.653, 4.762, 6.594], [9.652, 3.538, 5.869], [5.749, 6.12, 10.246], [0.687, 7.147, 10.373], [3.261, 10.345, 7.727], [5.716, 2.662, 9.596], [5.766, 5.572, 11.757], [1.989, 7.815, 9.614], [1.854, 9.443, 9.56], [8.406, 9.61, 16.703], [9.175, 4.836, 8.491], [6.327, 1.685, 5.095], [5.993, 0.391, 6.023], [6.98, 10.153, 9.892], [3.206, 7.048, 12.219], [0.166, 2.249, 5.728], [3.303, 5.57, 6.17], [10.194, 5.218, 12.083], [5.41, 5.811, 7.56], [2.508, 6.942, 6.587], [5.348, 9.591, 11.914], [5.594, 2.638, 11.201], [7.693, 8.88, 9.161], [2.224, 7.022, 8.18], [3.272, 8.268, 6.095], [9.987, 6.098, 7.825], [8.67, 9.215, 6.385], [1.891, 0.118, 5.554], [8.557, 8.201, 10.36], [4.352, 3.371, 7.431], [6.509, 1.444, 11.773], [10.084, 5.055, 5.423], [0.534, 0.724, 6.257], [9.896, 4.28, 9.779], [1.067, 7.062, 5.876], [3.466, 8.242, 13.278], [6.149, 4.011, 11.796], [8.748, 9.251, 8.007], [8.274, 3.358, 5.014], [9.363, 3.619, 7.453], [5.638, 2.512, 8.02], [1.757, 6.534, 12.682], [6.687, 10.371, 11.478], [4.301, 5.865, 12.381], [0.029, 3.918, 11.183], [4.597, 10.316, 5.455], [0.81, 0.624, 7.887], [6.348, 6.304, 8.76], [2.534, 2.292, 11.166], [0.356, 6.687, 11.916], [2.168, 0.381, 8.776], [7.698, 5.417, 8.755], [7.902, 9.744, 12.374], [1.645, 3.651, 11.077], [0.526, 6.858, 17.64], [9.902, 9.934, 16.049], [6.072, 8.235, 14.433], [1.994, 0.81, 23.554], [1.831, 10.182, 19.838], [0.372, 6.147, 19.662], [3.743, 7.209, 23.986], [3.743, 10.016, 23.926], [7.242, 10.018, 23.934], [7.245, 1.96, 23.984], [3.743, 4.767, 23.931], [8.81, 9.257, 18.269], [7.233, 6.179, 19.938], [3.903, 6.288, 20.055], [8.983, 4.813, 21.978], [0.279, 1.028, 20.241], [8.992, 7.535, 22.17], [8.992, 0.813, 23.556], [5.492, 10.061, 21.972], [5.616, 8.996, 18.609], [0.159, 3.708, 20.353], [5.562, 0.012, 19.913], [0.188, 8.997, 20.392], [1.994, 6.061, 23.558], [7.017, 4.16, 17.208], [7.212, 3.675, 20.216], [8.982, 10.062, 21.972], [0.278, 2.131, 16.548], [7.241, 4.769, 23.94], [5.492, 4.813, 21.977], [5.494, 0.812, 23.558], [4.632, 0.099, 14.469], [5.433, 5.08, 19.902], [3.45, 8.841, 20.109], [3.743, 1.957, 23.984], [0.244, 3.398, 22.458], [0.35, 2.391, 18.71], [2.177, 5.105, 19.828], [1.991, 4.809, 21.976], [2.418, 6.386, 18.07], [3.745, 8.647, 22.455], [1.994, 2.282, 22.166], [5.493, 7.534, 22.173], [1.991, 10.058, 21.971], [3.849, 7.874, 18.399], [9.098, 5.148, 19.849], [0.241, 10.017, 23.924], [0.244, 7.209, 23.984], [3.718, 0.87, 20.006], [9.068, 1.325, 18.418], [0.244, 8.646, 22.454], [1.287, 8.931, 18.056], [7.243, 3.403, 22.461], [9.095, 10.347, 19.968], [7.245, 7.211, 23.986], [3.744, 3.398, 22.458], [1.931, 10.487, 15.347], [7.414, 2.416, 18.676], [0.245, 1.958, 23.983], [8.992, 6.063, 23.561], [5.496, 2.285, 22.172], [3.842, 3.671, 20.337], [7.291, 7.781, 18.599], [5.494, 6.062, 23.562], [8.993, 2.286, 22.17], [0.242, 4.767, 23.929], [5.626, 1.584, 18.498], [3.605, 2.277, 18.487], [7.334, 0.977, 20.194], [1.993, 7.532, 22.168], [1.988, 3.647, 18.48], [7.243, 8.652, 22.458], [3.85, 1.704, 16.576], [1.096, 9.322, 16.297], [8.912, 6.394, 17.986], [3.667, 9.145, 16.84], [8.042, 6.044, 15.24], [9.438, 1.526, 15.552], [3.618, 0.153, 15.9], [1.894, 1.071, 18.331], [4.043, 2.526, 11.64], [8.7, 3.262, 15.318], [8.875, 4.832, 16.419], [7.488, 8.332, 16.541], [0.146, 5.225, 16.442], [6.587, 6.59, 14.435], [9.973, 0.983, 13.86], [1.808, 1.279, 12.207], [7.406, 8.89, 20.354], [7.817, 0.578, 16.238], [0.817, 7.691, 15.842], [10.198, 10.165, 11.323], [9.178, 3.823, 18.265], [5.333, 5.562, 15.23], [5.552, 5.065, 16.879], [0.076, 1.081, 12.249], [4.898, 9.164, 13.548]]}, "structure_after_r2SCAN": {"cell_angstrom": [10.5, 10.5, 29.0], "elements": "O Si O O O O O O O O O O O Si Si Si O O Si Si O O O O Si Si O Si Si O Si O Si O O O O Si O Si Si O O O Si O O O O O Si O O O O O O O Si O Si O Si O O Si Si Si Si O O O Hf O O Hf Hf O O O O O O O O O O O O Hf O O O Hf O Hf O O O O O O Hf O Hf O O Hf Hf Hf O O Hf O O O Hf Hf O O O O Hf O Hf Hf O Hf O Hf O Hf O O Hf Hf O O O Hf O O O Hf O Ge O O O Nb Ge O O O Nb O O Ge O O O O O O O O Ge Ge Ge", "tags": "0110011100010000110011011111000110010011100000101001011000011110001100111112112222211121222111121121222111221121222211221121212211222112221112121111111111111111111111111", "positions_angstrom": [[9.02, 7.674, 5.895], [9.162, 8.986, 11.699], [3.214, 7.527, 10.681], [6.569, 7.898, 8.505], [5.704, 0.952, 7.546], [5.701, 6.73, 18.029], [6.859, 6.263, 12.787], [2.593, 1.593, 9.704], [7.184, 9.766, 5.957], [5.627, 4.313, 5.329], [6.888, 3.154, 7.214], [4.738, 4.359, 18.184], [9.786, 10.264, 5.854], [10.114, 6.482, 6.233], [3.222, 9.884, 6.175], [6.782, 3.162, 5.585], [9.864, 7.815, 12.564], [9.831, 2.561, 11.691], [4.653, 4.762, 6.594], [9.652, 3.538, 5.869], [5.781, 6.138, 10.266], [0.7, 7.147, 10.379], [3.261, 10.345, 7.727], [5.722, 2.666, 9.594], [5.782, 5.579, 11.78], [2.0, 7.817, 9.623], [1.852, 9.442, 9.555], [8.525, 9.801, 16.842], [9.175, 4.836, 8.491], [6.327, 1.685, 5.095], [5.993, 0.391, 6.023], [6.953, 10.142, 9.901], [3.23, 7.064, 12.245], [0.166, 2.249, 5.728], [3.303, 5.57, 6.17], [10.218, 5.228, 12.09], [5.41, 5.811, 7.56], [2.508, 6.942, 6.587], [5.359, 9.582, 11.965], [5.596, 2.652, 11.2], [7.692, 8.886, 9.168], [2.224, 7.022, 8.18], [3.272, 8.268, 6.095], [9.987, 6.098, 7.825], [8.67, 9.215, 6.385], [1.891, 0.118, 5.554], [8.587, 8.247, 10.365], [4.352, 3.371, 7.431], [6.486, 1.444, 11.777], [10.084, 5.055, 5.423], [0.534, 0.724, 6.257], [9.877, 4.284, 9.787], [1.067, 7.062, 5.876], [3.54, 8.215, 13.34], [6.17, 4.018, 11.795], [8.748, 9.251, 8.007], [8.274, 3.358, 5.014], [9.363, 3.619, 7.453], [5.638, 2.512, 8.02], [1.768, 6.58, 12.7], [6.678, 10.371, 11.491], [4.304, 5.856, 12.375], [0.03, 3.928, 11.184], [4.597, 10.316, 5.455], [0.81, 0.624, 7.887], [6.348, 6.304, 8.76], [2.532, 2.304, 11.168], [0.369, 6.702, 11.924], [2.168, 0.381, 8.776], [7.698, 5.417, 8.755], [7.907, 9.767, 12.38], [1.641, 3.66, 11.053], [0.664, 7.049, 17.813], [10.017, 10.115, 16.175], [6.172, 8.277, 14.481], [2.163, 1.005, 23.708], [1.996, 10.359, 19.984], [0.519, 6.307, 19.813], [3.912, 7.404, 24.14], [3.912, 10.211, 24.081], [7.411, 10.213, 24.089], [7.414, 2.154, 24.139], [3.913, 4.962, 24.086], [8.94, 9.436, 18.405], [7.375, 6.368, 20.07], [4.086, 6.451, 20.192], [9.152, 5.008, 22.132], [0.455, 1.205, 20.39], [9.161, 7.729, 22.325], [9.162, 1.007, 23.711], [5.661, 10.256, 22.127], [5.752, 9.179, 18.779], [0.316, 3.883, 20.501], [5.742, 0.207, 20.073], [0.349, 9.17, 20.54], [2.163, 6.256, 23.713], [7.175, 4.414, 17.43], [7.401, 3.861, 20.378], [9.151, 10.257, 22.127], [0.431, 2.282, 16.678], [7.41, 4.964, 24.094], [5.661, 5.008, 22.132], [5.664, 1.006, 23.712], [4.715, 0.11, 14.538], [5.601, 5.232, 20.051], [3.588, 9.001, 20.262], [3.912, 2.152, 24.139], [0.413, 3.592, 22.613], [0.519, 2.566, 18.857], [2.346, 5.273, 19.975], [2.16, 5.004, 22.13], [2.553, 6.566, 18.238], [3.914, 8.842, 22.61], [2.163, 2.477, 22.321], [5.663, 7.729, 22.327], [2.16, 10.252, 22.126], [4.008, 8.025, 18.564], [9.241, 5.319, 20.004], [0.41, 10.211, 24.078], [0.413, 7.404, 24.139], [3.885, 1.04, 20.143], [9.246, 1.494, 18.585], [0.413, 8.841, 22.609], [1.401, 9.128, 18.192], [7.412, 3.597, 22.616], [9.267, 10.515, 20.118], [7.414, 7.405, 24.141], [3.913, 3.593, 22.612], [2.074, 10.627, 15.477], [7.598, 2.588, 18.839], [0.414, 2.152, 24.138], [9.161, 6.258, 23.716], [5.665, 2.479, 22.327], [4.008, 3.847, 20.49], [7.426, 7.97, 18.735], [5.664, 6.257, 23.717], [9.163, 2.481, 22.325], [0.411, 4.962, 24.084], [5.8, 1.787, 18.675], [3.773, 2.423, 18.603], [7.516, 1.172, 20.354], [2.162, 7.726, 22.323], [2.16, 3.81, 18.634], [7.412, 8.846, 22.613], [4.066, 1.761, 16.719], [1.203, 9.492, 16.432], [9.051, 6.581, 18.132], [3.8, 9.244, 16.966], [8.156, 6.19, 15.325], [9.574, 1.706, 15.698], [3.772, 0.234, 16.011], [2.059, 1.241, 18.468], [4.041, 2.564, 11.624], [8.811, 3.433, 15.534], [9.007, 5.038, 16.579], [7.584, 8.539, 16.673], [0.283, 5.396, 16.622], [6.68, 6.629, 14.49], [10.043, 1.157, 13.971], [1.823, 1.313, 12.235], [7.567, 9.085, 20.498], [7.953, 0.787, 16.432], [0.911, 7.858, 15.992], [10.231, 10.192, 11.433], [9.344, 3.998, 18.412], [5.452, 5.629, 15.345], [5.679, 5.236, 17.018], [0.094, 1.13, 12.336], [4.951, 9.17, 13.615]]}, "run_times": ["melt and quench of 2 cells with the learned potential PET-MAD, 64 runs (169 atoms): 3,325 to 6,371 s each on 4 vCPUs (AMD EPYC, Intel Xeon).", "r²SCAN relaxation, 128 runs (169 atoms): 109 to 1,990 s each on 16 vCPUs (AMD EPYC, Intel Xeon).", "HSE06 single point, 4 runs (169 atoms): 419 to 728 s each on 16 vCPUs (AMD EPYC, Intel Xeon)."]}